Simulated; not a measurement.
{"formula": "Y(HCO2)3", "space_group": "R3m", "property": "band gap under pressure", "method": {"name": "r²SCAN, from cells of slightly less and more volume with the shape and atoms relaxed, at 0 K", "program": "dft", "known_error": "In our tests of r²SCAN on nine mostly stiff crystals without moments, the gap's dE/d ln V was on average 1.0 eV from the measured one and its dE/dP 7 meV per GPa, though a soft crystal's error per GPa can be many times that."}, "notes": ["The remaining notes are on the crystal's structure and ground state.", "The gap in r²SCAN is typically 20 to 30% too narrow, by our tests."], "structure": {"cell": {"a": 10.361, "c": 3.963}, "sites": [["Y", "3a", 0, 0, 0], ["H", "9b", 0.1612, 0.8388, 0.4754], ["C", "9b", 0.1796, 0.8204, 0.2119], ["O", "9b", 0.1315, 0.8685, 0.9831], ["O", "9b", 0.2492, 0.7508, 0.1608]], "relaxed_in": "r²SCAN", "starting_structure": "a calculated one from the Materials Project"}, "values": {"gap_slope_with_pressure_meV_per_GPa": -19.1, "gap_slope_with_log_volume_eV": 1.74, "least_direct_gap_slope_with_log_volume_eV": 1.74, "hydrostatic_bulk_modulus_GPa": 90.9}, "ground_state": {"method": "r²SCAN", "program": "dft", "energy_above_hull_meV_per_atom": 129, "band_gap_eV": 4.56, "magnetic_order": "none"}, "notes_on_the_results": {"notes": ["With 2% less and more volume (steps of 0.02 in ln V), and the shape and atoms relaxed, the pressure changes by +1.92 and −1.72 GPa, which is a bulk modulus of 90.9 GPa. Each 1% of volume changes a by 0.29% and c by 0.42%.", "The r²SCAN gap changes by −36 meV when squeezed and by +33 meV when stretched, so dE/d ln V is 1.74 eV and dE/dP is −19.1 meV per GPa.", "The gap stays direct, so the least direct gap has nearly the same slope."]}, "run_times": {"this_property": ["r²SCAN relaxation in a fixed cell, 5 runs (13 atoms, 432 k-points): from 7 s (2 steps) to 12 s (5 steps) on 16 vCPUs (AMD EPYC), summing to 48 s.", "r²SCAN single point with band energies, 3 runs (13 atoms, 112 k-points, bands at 45 k-points): 13 to 14 s each on 4 vCPUs (AMD EPYC), summing to 40 s.", "Together these used 15 vCPU-minutes."]}}